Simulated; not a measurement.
{"formula": "C12H13B2N", "space_group": "P-1", "property": "Bader charges", "method": {"name": "r²SCAN+rVV10, with Bader's analysis of the density", "program": "our DFT code", "known_error": "In our tests on over 100 crystals, our DFT code's and VASP's mean charges of an element differed by 0.01 e in the median, and by about 0.3 e at most, in perchlorates, where our DFT code's match a calculation with all the electrons."}, "notes": ["Sites are numbered by element in the order of the structure's list, and are given only where an element's atoms differ by 0.05 e or more.", "A Bader charge is not an oxidation state: in a salt it's usually smaller, and in an alloy it also counts how the atoms share the space.", "Our own script averages the atoms' charges, and gives any maximum of the density on a bond between two like atoms of a non-metal or metalloid to those atoms.", "The remaining notes are on the crystal's structure and ground state.", "In a crystal of molecules, the gap in r²SCAN+rVV10 was typically 35 to 45% narrower than by G₀W₀ in our tests."], "structure": {"cell": {"a": 6.802, "b": 8.803, "c": 9.078, "alpha": 69.05, "beta": 90.05, "gamma": 82.34}, "sites": [["C", "2i", 0.1778, 0.3779, 0.1577], ["C", "2i", 0.1912, 0.29, 0.3188], ["C", "2i", 0.1975, 0.296, 0.0502], ["C", "2i", 0.2253, 0.1187, 0.3699], ["C", "2i", 0.2304, 0.126, 0.1007], ["C", "2i", 0.2449, 0.0357, 0.2622], ["C", "2i", 0.2449, 1.0058, 0.6755], ["C", "2i", 0.2491, 0.9962, 0.5259], ["C", "2i", 0.2806, 0.8595, 0.3474], ["C", "2i", 0.2776, 0.8625, 0.8066], ["C", "2i", 0.3133, 0.7111, 0.787], ["C", "2i", 0.3141, 0.7046, 0.638], ["H", "2i", 0.0822, 0.7882, 0.1725], ["H", "2i", 0.0988, 0.6336, 0.4067], ["H", "2i", 0.1512, 0.511, 0.1146], ["H", "2i", 0.176, 0.3526, 0.4024], ["H", "2i", 0.1863, 0.3665, 0.9244], ["H", "2i", 0.217, 0.1252, 0.6862], ["H", "2i", 0.2453, 0.0651, 0.0159], ["H", "2i", 0.2764, 0.866, 0.9246], ["H", "2i", 0.3287, 0.6345, 0.2737], ["H", "2i", 0.3405, 0.5917, 0.6147], ["H", "2i", 0.3419, 0.5974, 0.8877], ["H", "2i", 0.4454, 0.3536, 0.5956], ["H", "2i", 0.4916, 0.2009, 0.8298], ["B", "2i", 0.1716, 0.7301, 0.2987], ["B", "2i", 0.4431, 0.7371, 0.2969], ["N", "2i", 0.2825, 0.845, 0.5111]], "relaxed_in": "r²SCAN+rVV10", "starting_structure": "a measured one from the Crystallography Open Database"}, "values": {"mean_charges_e": {"C": 0.01, "H": -0.19, "B": 1.87, "N": -1.33}, "charges_of_unlike_sites_e": {"C1": -0.04, "C2": -0.02, "C3": -0.04, "C4": -0.02, "C5": 0.0, "C6": -0.02, "C7": 0.02, "C8": 0.39, "C9": -0.64, "C10": 0.0, "C11": 0.03, "C12": 0.46, "H1": -0.63, "H2": -0.62, "H3": 0.05, "H4": 0.07, "H5": 0.05, "H6": 0.1, "H7": 0.05, "H8": 0.08, "H9": -0.64, "H10": 0.13, "H11": 0.08, "H12": -0.62, "H13": -0.62}, "mean_basin_volumes_Å3": {"C": 10.3, "H": 8.2, "B": 3.4, "N": 10.6}}, "ground_state": {"method": "r²SCAN+rVV10", "program": "our DFT code", "energy_above_hull_meV_per_atom": 246, "magnetic_order": "none"}, "notes_on_the_results": {"notes": ["The remaining notes are on the crystal's structure and ground state.", "Its volume ends 6% smaller than in the measured structure from which it began. The calculation leaves out thermal and zero-point expansion."]}, "run_times": {"this_property": ["Our DFT code, r²SCAN+rVV10 single point with Bader charges (56 atoms, 80 k-points): 57 s on 16 vCPUs (Intel Xeon)."]}}